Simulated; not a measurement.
{"property": "formation energy and charge levels of a defect in a 2D semiconductor or insulator", "host": "monolayer MoSe₂ (2H)", "formula": "MoSe2", "defect": "Sc on a site of Se", "symbol": "Sc_Se", "series": ["Atoms on a site of Se, in monolayer MoSe₂, with what is put in changing", "Monolayers with Sc on the site of an anion, with the host changing"], "method": "Plane-wave PAW DFT in our DFT code, on a free-standing monolayer that repeats only in its plane, with no symmetry and no vibrations. r²SCAN+rVV10 made 69 rough relaxations in a cell of 48 sites at one k-point, from different sites, remade bonds, random moves and net spins, and from the lowest neutral shapes among 120 relaxations in a learned potential. The search had no starts from the learned potential PET-MAD. In 3,051 other cases its starts gave a neutral form over 0.1 eV (4% of a typical gap) below the other first starts' in 1.0%, and such a form of another defect in 2.4%. That test covered only neutral states. r²SCAN+rVV10 relaxed the lowest few at each charge in the main cell of 108 sites at Γ, and HSE06, which has no dispersion here, relaxed the lowest few of those, and each charge's shape at the next. r²SCAN+rVV10 also tried HSE06's lowest. rev-vdW-DF2 relaxed only r²SCAN+rVV10's lowest, or failing that HSE06's. Each of these three functionals has its own lattice, which is held. Forces were brought under 0.025 eV/Å. The charges from −2 to +2 were tried. The screened hybrid is a single point on HSE06's structure. It is r²SCAN with a share of exact exchange that follows the sheet's calculated screening, from 6% at short range to 100% at long range. Spin–orbit coupling is only in the values that name it, which are single points with any moment along the normal. Each listed charge's lowest state in the main cell was tested by our DFT code's search for lower electronic states. A charged cell is corrected to a lone defect by our own form of the dielectric-slab correction (after Komsa and others, Phys. Rev. X 4, 031044), with r²SCAN+rVV10's static polarisabilities and the far atoms' potentials.", "lab_check_and_known_error": "This kind missed its lab check for levels, sites and ionisation energies, and passed it for the type of doping. The levels were measured by tunnelling in Mo and W dichalcogenides on substrates, while these sheets are free, and are themselves uncertain by 0.1 to 0.35 eV. With spin–orbit shifts added, HSE06's one-electron levels missed 21 measured depths by 0.30 eV on average (14% of the gap, against a mark of 10%), mostly by being shallower, and ordered 87% of clearly different pairs rightly. Its charge transition levels missed 12 by 0.29 eV (15%), the screened hybrid's by 0.27 (14%), and both ordered only 55% rightly. HSE06 had the measured type of doping in 24 of 26 cases, and the site, shape or spin in 10 of 14, some of them measured on thicker crystals, and two hosts' ionisation energies missed by 3% on average. Before doubtful measurements were set aside those were 25 of 29, 10 of 15 and, for three hosts, 6%. No formation energy was checked against a measurement. In r²SCAN+rVV10, and mostly in Mo and W dichalcogenides, a cell about twice as large moved formation energies and levels by 0.02 eV on average (under 1% of the mean energy or gap), though a shallow carrier's can move by 0.2. In that functional VASP repeated 49 formation energies to 0.02 eV on average (0.7% of their mean size), and 99 levels to under 0.01 eV (0.3% of the gap). In 59 cases from across this kind, a search with three times the starts found an HSE06 state that was over 0.1 eV lower (4% of a typical gap) at 10 of 195 charges, by up to 0.85 eV, though at none in a Mo or W dichalcogenide.", "definitions": "A defect counts as named while its guests stay near their sites and no other atom leaves its own by most of a bond. Other defects of the same atoms, such as swaps, weren't searched in full. Charge transition levels are thermodynamic, between the lowest shapes and spins found at each charge, and include the weakly screened energy of charging a sheet in vacuum. Of the band gaps, only the screened hybrid's and G₀W₀'s have that energy too, so a level just beyond another method's edge (a negative depth) can be inside a free sheet's gap. The screened hybrid's depths can be a few tenths of an eV too large, as its gap is mostly wider than G₀W₀'s and lacks spin–orbit coupling. A substrate or a dielectric would narrow the gap, and make donors and acceptors shallower. A carrier spreads over the cell if its mean weight on the outer half of the atoms is over 60% of that on all. A charge that is only such a carrier isn't counted, and a method that doesn't hold a charge has no value for its levels. A defect that is positive at mid-gap acts as a donor, and one that is negative as an acceptor, while a neutral one may still be a deep trap. There two charges are given where a level lies within 0.1 eV, and a neutral defect's spread carrier counts as given up. The screening length is 2π times the in-plane polarisability. One-electron levels are Kohn–Sham eigenvalues above that method's valence band, aligned by the far atoms with no charge correction. They're among the ten bands on either side of the last filled one, less those that spread over the cell. Without spin or spin–orbit coupling each holds two electrons. HSE06's solid reservoirs have r²SCAN+rVV10's cells, which are scaled to its own minimum unless they hold layers, chains or molecules. In a limit that is rich in one of the host's elements, the monolayer sets the other's, and no further compound is considered. A method in which the monolayer is unstable against its elements has no such limits. Heights count from the bent sheet, and nearest atoms are in Å from the defect's middle, with z along the normal. Moments are Hirshfeld's. A small v is a vacancy.", "notes": ["Sc_Se(+1) has another spin within 0.05 eV in HSE06, so its spin is undecided.", "In HSE06 the level to the charge +2 lies well inside the valence band, and isn't listed.", "At the charge -2, r²SCAN+rVV10 didn't hold a further electron at the defect."], "host_values": {"lattice_constants_Å": {"HSE06": [3.281], "r²SCAN+rVV10": [3.304], "rev-vdW-DF2": [3.304]}, "bonds_in_HSE06_Å": {"Mo–Se": [2.51]}, "band_gap_eV": {"HSE06": 1.98, "screened hybrid": 2.44, "r²SCAN+rVV10": 1.57, "rev-vdW-DF2": 1.49, "r²SCAN+rVV10 with spin–orbit coupling": 1.46, "G₀W₀ from r²SCAN, on HSE06's structure": 2.18}, "valence_band_from_the_vacuum_eV": {"HSE06": -5.72, "screened hybrid": -5.99, "r²SCAN+rVV10": -5.58, "rev-vdW-DF2": -5.53, "r²SCAN+rVV10 with spin–orbit coupling": -5.48}, "static_screening_length_in_r²SCAN+rVV10_Å": 49.5, "carriers_trapped_by_the_perfect_sheet": {"about": "In the same cells and methods, the sheet with no defect was searched for a pair of holes or of electrons that traps itself, from joined atoms and broken bonds, and in HSE06 for a single carrier, from a few distortions. A positive depth means that they are lower trapped than in the band, and a negative one that the state is metastable. No barrier to trapping was calculated, and none of this was checked against a measurement.", "states": [{"carriers": "an electron", "structure_in_HSE06": "No bond is made or broken. The largest moment is 0.53 μB, on Mo.", "transition": "(0/-1)", "below_the_conduction_band_eV": {"HSE06": -0.29, "screened hybrid": -0.07}}]}, "formation_energy_eV_per_formula_unit": {"HSE06": -2.31, "r²SCAN+rVV10": -2.05, "rev-vdW-DF2": -1.85}}, "formation_energy_when_neutral_eV": {"from hcp Sc and solid Se (P3_121)": {"HSE06": 1.7, "r²SCAN+rVV10": 1.74, "rev-vdW-DF2": 1.73}, "on the two limits": "They are lower bounds, since a guest's own compounds with the host's elements may form first, which can raise them by several eV.", "Mo-rich, with Sc from hcp Sc": {"HSE06": 0.54, "r²SCAN+rVV10": 0.71, "rev-vdW-DF2": 0.81}, "Se-rich, with Sc from hcp Sc": {"HSE06": 1.7, "r²SCAN+rVV10": 1.74, "rev-vdW-DF2": 1.73}}, "charge_with_the_Fermi_level_at_mid_gap": {"HSE06": "0", "screened hybrid": "0", "r²SCAN+rVV10": "0", "rev-vdW-DF2": "0"}, "charges_stable_within_the_gap": {"HSE06": [1, 0, -1], "screened hybrid": [1, 0, -1]}, "charge_transition_levels": [{"transition": "(+1/0)", "from_the_vacuum_eV": {"HSE06": -5.35, "screened hybrid": -5.32, "r²SCAN+rVV10": -5.37, "rev-vdW-DF2": -5.43, "r²SCAN+rVV10 with spin–orbit coupling": -5.36}, "above_the_valence_band_eV": {"HSE06": 0.37, "screened hybrid": 0.66, "r²SCAN+rVV10": 0.21, "rev-vdW-DF2": 0.1, "r²SCAN+rVV10 with spin–orbit coupling": 0.12}, "below_the_conduction_band_eV": {"HSE06": 1.61, "screened hybrid": 1.77, "r²SCAN+rVV10": 1.36, "rev-vdW-DF2": 1.39, "r²SCAN+rVV10 with spin–orbit coupling": 1.34}}, {"transition": "(0/-1)", "from_the_vacuum_eV": {"HSE06": -4.34, "screened hybrid": -4.32, "r²SCAN+rVV10": -4.36, "rev-vdW-DF2": -4.44, "r²SCAN+rVV10 with spin–orbit coupling": -4.36}, "above_the_valence_band_eV": {"HSE06": 1.38, "screened hybrid": 1.67, "r²SCAN+rVV10": 1.22, "rev-vdW-DF2": 1.1, "r²SCAN+rVV10 with spin–orbit coupling": 1.12}, "below_the_conduction_band_eV": {"HSE06": 0.6, "screened hybrid": 0.77, "r²SCAN+rVV10": 0.35, "rev-vdW-DF2": 0.4, "r²SCAN+rVV10 with spin–orbit coupling": 0.34}}], "agreement_of_the_methods": "HSE06, r²SCAN+rVV10 and rev-vdW-DF2 agree on the sign of the formation energy from the elements, and span 0.04 eV, or 2% of the largest. HSE06, screened hybrid, r²SCAN+rVV10 and rev-vdW-DF2 agree on its charge at mid-gap. From the vacuum, the 4 functionals' (+1/0) levels span 0.11 eV, or 6% of HSE06's gap. From the vacuum, the 4 functionals' (0/-1) levels span 0.12 eV, or 6% of HSE06's gap.", "states": [{"charge": 1, "method": "HSE06", "net_spin_μB": 2, "structure": "One Sc lies 0.40 Å outwards and 0.20 Å sideways from a site of Se, with 3 Mo at 2.78 (×2) and 2.93 Å and 6 Se at 3.00 (×2), 3.18 (×2) and 3.35 (×2) Å.", "largest_moments_μB": ["Sc 0.60", "Mo 0.44", "Mo 0.39", "Mo 0.39"], "Bader_charges_e": ["Sc +1.48"], "one_electron_levels_in_the_gap_eV": {"HSE06": ["1.04: down, empty, 55% on Mo, 23% on Se, 22% on Sc", "1.16: down, empty, 56% on Mo, 24% on Se, 21% on Sc"], "r²SCAN+rVV10 with spin–orbit coupling": ["0.53: empty", "0.68: empty", "1.45: empty"]}, "charge_correction_eV": 0.8, "nearest_atoms": ["Sc 0.00 0.00 1.94", "Mo 0.00 -2.02 -0.18", "Mo -1.60 0.73 -0.22", "Mo 1.59 0.73 -0.22", "Se 1.57 2.54 1.57", "Se -1.57 2.54 1.57", "Se 3.15 -0.21 1.56", "Se -3.15 -0.21 1.56", "Se 1.59 -2.93 1.57", "Se -1.59 -2.93 1.57", "Se 0.00 -0.20 -1.89"], "next_states_found": [{"higher_by_eV": {"HSE06": 0.03}, "net_spin_μB": 0, "structure": "One Sc lies 0.40 Å outwards and 0.50 Å sideways from a site of Se, with 3 Mo at 2.62 and 2.99 (×2) Å and 4 Se at 2.80 (×2) and 3.17 (×2) Å. Its moments are opposed (a broken-symmetry state), so this isn't a true gap between multiplets."}]}, {"charge": 0, "method": "HSE06", "net_spin_μB": 1, "structure": "One Sc lies 0.31 Å outwards and 0.34 Å sideways from a site of Se, with 3 Mo at 2.70, 2.72 and 2.96 Å and 5 Se at 2.87, 2.90, 3.18, 3.25 and 3.45 Å.", "largest_moments_μB": ["Mo 0.61", "Sc 0.20", "Mo 0.12", "Mo -0.07", "Mo 0.06", "Mo -0.06"], "Bader_charges_e": ["Sc +1.45"], "one_electron_levels_in_the_gap_eV": {"HSE06": ["0.23 (×2): up, filled, 60% on Mo, 25% on Se, 16% on Sc", "0.35: down, filled, 55% on Mo, 23% on Se, 22% on Sc", "1.45: down, empty, 56% on Mo, 24% on Se, 20% on Sc"], "r²SCAN+rVV10 with spin–orbit coupling": ["0.24 (×2): filled", "0.35: filled", "0.95: empty"]}, "nearest_atoms": ["Sc 0.00 0.00 1.86", "Mo -1.89 1.05 -0.16", "Mo -0.35 -1.74 -0.21", "Mo 1.32 1.12 -0.22", "Se 2.86 0.15 1.58", "Se 1.26 -2.59 1.58", "Se -1.87 2.89 1.57", "Se -3.47 0.12 1.57", "Se 1.27 2.90 1.56", "Se -1.91 -2.60 1.56", "Se -0.31 0.14 -1.86"]}, {"charge": -1, "method": "HSE06", "net_spin_μB": 0, "structure": "One Sc lies 0.23 Å outwards from a site of Se, with 3 Mo at 2.74 Å and 6 Se at 3.17 Å.", "Bader_charges_e": ["Sc +1.42"], "one_electron_levels_in_the_gap_eV": {"HSE06": ["0.62 (×2): filled, 57% on Mo, 23% on Se, 19% on Sc"], "r²SCAN+rVV10 with spin–orbit coupling": ["0.64 (×4): filled"]}, "charge_correction_eV": 0.66, "nearest_atoms": ["Sc 0.00 0.00 1.77", "Mo -1.64 0.95 -0.21", "Mo 0.00 -1.89 -0.22", "Mo 1.64 0.95 -0.22", "Se -1.58 2.75 1.55", "Se 1.59 -2.74 1.55", "Se 1.57 2.75 1.55", "Se -3.17 -0.01 1.55", "Se 3.16 -0.01 1.55", "Se -1.60 -2.74 1.55", "Se 0.00 0.00 -1.86"]}], "run_times": ["r²SCAN+rVV10 single point in our DFT code (48 atoms): 16 s on 4 vCPUs (AMD EPYC).", "r²SCAN+rVV10 rough relaxations of the search, up to eight in turn, in our DFT code, 17 runs (48 atoms): 50 to 4,924 s each on 4 vCPUs (AMD EPYC 9755).", "relaxations with a learned potential, and not DFT (48 atoms): 3 s on one shared H100.", "r²SCAN+rVV10 single point in our DFT code, 6 runs (108 atoms): 37 to 183 s each on 16 vCPUs (AMD EPYC, AMD EPYC 9755, Intel Xeon 6975P-C).", "r²SCAN+rVV10 relaxation in our DFT code, 6 runs (108 atoms): 107 to 307 s each on 16 vCPUs (AMD EPYC 9755).", "HSE06 single point in our DFT code (108 atoms): 18 s on one H200.", "HSE06 relaxation in our DFT code, 12 runs (108 atoms): 13 to 34 s each on one H100.", "HSE06 search for a lower electronic state in our DFT code, 5 runs (108 atoms): 43 to 78 s each on one H100.", "r²SCAN+rVV10 search for a lower electronic state in our DFT code, 5 runs (108 atoms): 500 to 1,802 s each on 16 vCPUs (AMD EPYC 9755, Intel Xeon 6975P-C).", "screened hybrid single point in our DFT code (108 atoms): 23 s on one H200.", "screened hybrid single point with a search for a lower electronic state in our DFT code, 4 runs (108 atoms): 62 to 132 s each on one H100.", "rev-vdW-DF2 single point in our DFT code (108 atoms): 30 s on 16 vCPUs (AMD EPYC).", "rev-vdW-DF2 relaxation with a search for a lower electronic state in our DFT code, 4 runs (108 atoms): 100 to 414 s each on 16 vCPUs (AMD EPYC 9755, Intel Xeon 6975P-C).", "r²SCAN+rVV10 spin–orbit single point in our DFT code (108 atoms): 14 s on one H200.", "r²SCAN+rVV10 spin–orbit single point with a search for a lower electronic state in our DFT code, 4 runs (108 atoms): 23 to 53 s each on one H100."]}